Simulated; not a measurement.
{"formula": "Ba4OCl6", "space_group": "P6_3mc", "property": "electric field gradients and quadrupole couplings", "method": {"name": "r²SCAN+rVV10", "program": "dft", "known_error": "In our tests on 74 crystals, 83 quadrupole couplings of various elements lay typically 10% from the measured ones, and within 25% four times in five, though small ones can be far off."}, "notes": ["The gradients are for atoms at rest. Vzz is the tensor's principal value of largest size. A coupling is the size of eQVzz/h, for the isotope's tabulated quadrupole moment Q (Stone, IAEA, INDC(NDS)-0833, 2021). A site's number counts its element's sites in the structure's order.", "The remaining notes are on the crystal's structure and ground state.", "The gap of a halide in r²SCAN+rVV10 is typically 25 to 35% too narrow, by our tests."], "values": {"sites": {"Ba1": {"Vzz_1e21_V_per_m2": -13.6, "asymmetry": 0.0, "isotope": "137Ba", "quadrupole_coupling_size_MHz": 77.8, "highest_NQR_line_MHz": 38.9}, "Ba2": {"Vzz_1e21_V_per_m2": -12.8, "asymmetry": 0.25, "isotope": "137Ba", "quadrupole_coupling_size_MHz": 72.9, "highest_NQR_line_MHz": 36.8}, "O": {"Vzz_1e21_V_per_m2": 0.82, "asymmetry": 0.0, "isotope": "17O", "quadrupole_coupling_size_MHz": 0.507, "highest_NQR_line_MHz": 0.152}, "Cl1": {"Vzz_1e21_V_per_m2": 0.76, "asymmetry": 0.19, "Vzz_axis": "at 70° to its shortest bond (to Ba)", "isotope": "35Cl", "quadrupole_coupling_size_MHz": 1.51, "highest_NQR_line_MHz": 0.759}, "Cl2": {"Vzz_1e21_V_per_m2": 1.35, "asymmetry": 0.2, "Vzz_axis": "at 82° to its shortest bond (to Ba)", "isotope": "35Cl", "quadrupole_coupling_size_MHz": 2.67, "highest_NQR_line_MHz": 1.35}}}, "structure": {"cell": {"a": 9.968, "c": 7.487}, "sites": [["Ba", "2b", "1/3", "2/3", 0], ["Ba", "6c", 0.1955, 0.8045, 0.4349], ["O", "2b", "1/3", "2/3", 0.3333], ["Cl", "6c", 0.1448, 0.8552, 0.0325], ["Cl", "6c", 0.4716, 0.5284, 0.7199]], "relaxed_in": "r²SCAN+rVV10", "starting_structure": "a measured one from the Crystallography Open Database"}, "ground_state": {"method": "r²SCAN+rVV10", "program": "dft", "energy_above_hull_meV_per_atom": 0, "magnetic_order": "none"}, "notes_on_the_results": {"notes": ["By Löwdin's projections, Cl1's p orbital along the axis of Vzz holds 1.83 electrons, and the two across it 1.84 each on average; Cl2's p orbital along the axis of Vzz holds 1.81 electrons, and the two across it 1.84 each on average. These counts move charge from anions to cations, so they compare only between sites with like neighbours, and to about 0.03 electron. In our tests an imbalance of under 0.2 electron followed the gradient poorly."]}, "run_times": {"this_property": ["r²SCAN+rVV10 single point with electric field gradients (22 atoms, 80 k-points): 16 s on 16 vCPUs (AMD EPYC).", "r²SCAN+rVV10 single point (22 atoms, 80 k-points): 15 s on 16 vCPUs (AMD EPYC).", "Together these used 8.3 vCPU-minutes."]}}